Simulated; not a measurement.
{"formula": "Ba2O(SO4)", "space_group": "C2/m", "property": "phonon spectrum", "method": {"name": "harmonic phonons by finite displacements in r²SCAN", "program": "The DFT code for the forces and phonopy 4.13 for the interpolation, with our own scripts for the force constants and sums", "known_error": "In our tests of r²SCAN on insulators without moments, the highest optical frequency at Γ, without any longitudinal shift, was typically 1.3% from the measured one (91 crystals) and the entropy at 298 K 1.2% (62), with nine in ten within about 6 and 4%, but one soft polar mode was 30% too low."}, "notes": ["The force constants are from frozen waves at 6 distinct wavevectors, on a superlattice that is at least 11 Å across.", "The LO–TO splitting is from Born charges and ε∞ found by perturbation theory with r²SCAN.", "The optical frequencies at Γ are without the shift of the longitudinal modes.", "The sums over the modes are given whether or not the crystal survives to each temperature, and leave out anharmonicity and thermal expansion.", "An instability between the calculated wavevectors could be missed, as could a weak one to a uniform strain.", "The Debye temperature is that of a Debye spectrum with the same mean frequency, and can lie far from the usual one, which rests on the sound waves.", "The dispersion's lines are in the reciprocal axes of the conventional cell, and run from Γ up to the wave that doubles the primitive cell. A point with * is interpolated, which is least sure for the lowest branches, and can make a real mode imaginary. At ζ = 0 the longitudinal modes have their shift for that direction.", "Wavevectors q are in the reciprocal axes of the conventional cell.", "The remaining notes are on the crystal's structure and ground state.", "The gap in r²SCAN is typically 20 to 30% too narrow, by our tests."], "caution": "Some of these results are doubtful; see the notes after them.", "values": {"has_imaginary_modes": null, "highest_frequency_cm-1": 1193, "optical_frequencies_at_gamma_cm-1": [46, 59, 70, 72, 79, 81, 83, 85, 85, 95, 99, 102, 117, 121, 127, 128, 134, 135, 138, 141, 185, 253, 293, 294, 360, 405, 434, 437, 438, 452, 489, 596, 601, 601, 603, 604, 615, 969, 970, 1057, 1063, 1086, 1093, 1128, 1140], "highest_longitudinal_frequency_at_gamma_cm-1": 1193, "frequencies_at_zone_boundary_cm-1": {"q = (0, 0, 1/2)": [11, 40, 48, 53, 55, 75, 78, 80, 83, 83, 92, 93, 100, 105, 114, 117, 120, 120, 122, 134, 138, 142, 153, 180, 253, 291, 295, 370, 433, 437, 437, 439, 471, 486, 599, 602, 603, 603, 608, 617, 970, 970, 1055, 1064, 1086, 1096, 1127, 1192], "q = (1/2, 1/2, 0)": [23, 48, 55, 59, 59, 67, 71, 82, 82, 84, 90, 94, 98, 104, 109, 116, 123, 126, 129, 130, 134, 139, 160, 177, 287, 304, 359, 387, 419, 430, 436, 440, 455, 456, 598, 599, 603, 606, 610, 613, 968, 969, 1081, 1082, 1085, 1106, 1131, 1133], "q = (1, 0, 1/2)": [31, 48, 57, 61, 63, 71, 74, 80, 82, 84, 89, 93, 97, 106, 111, 117, 124, 124, 124, 130, 141, 142, 149, 181, 251, 292, 295, 396, 428, 435, 437, 439, 450, 484, 600, 600, 600, 604, 611, 614, 969, 970, 1057, 1063, 1104, 1107, 1148, 1150], "q = (1, 0, 0)": [36, 39, 42, 53, 61, 69, 72, 74, 79, 86, 89, 89, 96, 98, 103, 114, 115, 124, 128, 131, 134, 142, 172, 188, 251, 292, 294, 388, 434, 434, 438, 439, 440, 495, 596, 600, 602, 605, 610, 616, 969, 969, 1055, 1065, 1096, 1098, 1136, 1174], "q = (1/2, 1/2, 1/2)": [39, 45, 64, 66, 67, 72, 74, 76, 81, 89, 89, 97, 101, 106, 111, 122, 125, 127, 133, 134, 137, 140, 158, 165, 288, 305, 358, 395, 421, 425, 436, 437, 441, 454, 597, 599, 604, 607, 610, 613, 968, 969, 1076, 1078, 1092, 1104, 1135, 1138]}, "dispersion_cm-1": {"(ζ, 0, 0)": {"ζ = 0": [0, 0, 0, 46, 59, 70, 72, 80, 81, 83, 85, 87, 95, 99, 104, 117, 121, 128, 130, 134, 139, 141, 169, 185, 253, 293, 294, 383, 434, 434, 437, 438, 461, 489, 596, 601, 601, 603, 612, 615, 969, 970, 1057, 1063, 1093, 1106, 1128, 1178], "ζ = 1/2*": [21, 22, 39, 52, 63, 70, 72, 75, 77, 85, 87, 88, 93, 94, 101, 116, 124, 124, 129, 135, 137, 141, 170, 186, 252, 292, 294, 386, 432, 434, 438, 438, 452, 493, 596, 600, 601, 604, 612, 615, 969, 970, 1055, 1064, 1092, 1105, 1132, 1176], "ζ = 1": [36, 39, 42, 53, 61, 69, 72, 74, 79, 86, 89, 89, 96, 98, 103, 114, 115, 124, 128, 131, 134, 142, 172, 188, 251, 292, 294, 388, 434, 434, 438, 439, 440, 495, 596, 600, 602, 605, 610, 616, 969, 969, 1055, 1065, 1096, 1098, 1136, 1174]}, "(0, ζ, 0)": {"ζ = 0": [0, 0, 0, 46, 59, 72, 79, 81, 82, 85, 85, 95, 99, 102, 104, 121, 127, 127, 128, 134, 135, 139, 141, 185, 253, 294, 360, 392, 405, 434, 437, 438, 452, 489, 596, 601, 603, 604, 610, 615, 969, 970, 1063, 1086, 1093, 1110, 1128, 1140], "ζ = 1/2*": [24, 46, 53, 56, 62, 70, 74, 80, 82, 82, 89, 96, 96, 104, 112, 116, 121, 128, 128, 131, 136, 137, 160, 178, 287, 304, 359, 387, 414, 434, 435, 447, 447, 458, 598, 599, 601, 608, 609, 614, 969, 969, 1082, 1083, 1086, 1104, 1127, 1136], "ζ = 1": [36, 39, 42, 53, 61, 69, 72, 74, 79, 86, 89, 89, 96, 98, 103, 114, 115, 124, 128, 131, 134, 142, 172, 188, 251, 292, 294, 388, 434, 434, 438, 439, 440, 495, 596, 600, 602, 605, 610, 616, 969, 969, 1055, 1065, 1096, 1098, 1136, 1174]}, "(0, 0, ζ)": {"ζ = 0": [0, 0, 0, 46, 59, 70, 72, 81, 81, 83, 85, 95, 96, 99, 105, 117, 121, 128, 134, 134, 139, 141, 159, 185, 253, 293, 294, 360, 434, 437, 438, 452, 470, 489, 600, 601, 601, 603, 609, 615, 970, 970, 1057, 1063, 1087, 1093, 1128, 1192], "ζ = 1/4*": [8, 22, 32, 52, 57, 72, 74, 75, 81, 85, 94, 96, 99, 102, 103, 117, 121, 125, 130, 134, 138, 142, 156, 183, 253, 292, 295, 365, 434, 436, 438, 446, 470, 488, 599, 602, 603, 603, 608, 616, 969, 970, 1056, 1064, 1087, 1095, 1128, 1192], "ζ = 1/2": [11, 40, 48, 53, 55, 75, 78, 80, 83, 83, 92, 93, 100, 105, 114, 117, 120, 120, 122, 134, 138, 142, 153, 180, 253, 291, 295, 370, 433, 437, 437, 439, 471, 486, 599, 602, 603, 603, 608, 617, 970, 970, 1055, 1064, 1086, 1096, 1127, 1192]}}, "density_of_states": {"bin_width_cm-1": 100, "percent_of_modes": [27, 23, 3, 5, 12, 4, 9, 0, 0, 4, 7, 6]}, "mean_frequency_cm-1": 385, "mean_frequency_by_element_cm-1": {"Ba": 101, "S": 666, "O": 443}, "debye_temperature_of_the_mean_frequency_K": 739, "widest_gap_cm-1": 351, "branch_groups": [{"branches": 24, "range_cm-1": [0, 188], "kinetic_energy_percent": {"Ba": 49, "O": 43}}, {"branches": 10, "range_cm-1": [251, 495], "kinetic_energy_percent": {"O": 97}}, {"branches": 6, "range_cm-1": [594, 617], "kinetic_energy_percent": {"O": 78, "S": 22}}, {"branches": 2, "range_cm-1": [968, 970], "kinetic_energy_percent": {"O": 99}}, {"branches": 6, "range_cm-1": [1055, 1193], "kinetic_energy_percent": {"O": 55, "S": 45}}], "zero_point_energy_meV_per_atom": 71.7, "vibrational_free_energy_meV_per_atom": {"50 K": 71, "100 K": 67, "200 K": 51, "298 K": 27, "600 K": -80, "1000 K": -275}, "vibrational_entropy_J_per_K_mol_atoms": {"50 K": 4.2, "100 K": 10.5, "200 K": 19.7, "298 K": 26.5, "600 K": 40.8, "1000 K": 52.7}, "isochoric_heat_capacity_J_per_K_mol_atoms": {"50 K": 6.8, "100 K": 11.2, "200 K": 15.6, "298 K": 18.3, "600 K": 22.3, "1000 K": 23.9}, "isochoric_specific_heat_at_298_K_J_per_g_K": 0.379, "mean_on_site_force_constant_N_per_m": {"Ba": 113, "S": 1198, "O": 292}, "rms_displacement_along_one_axis_at_298_K_Å": null, "rms_displacement_along_one_axis_at_0_K_Å": null, "rms_displacement_by_axis_at_298_K_Å": null}, "structure": {"cell": {"a": 14.367, "b": 5.845, "c": 7.504, "beta": 116.17}, "sites": [["Ba", "4i", 0.0224, 0, 0.2736], ["Ba", "4i", 0.3473, 0, 0.8906], ["S", "4i", 0.3315, 0, 0.3525], ["O", "4g", 0, 0.2479, 0], ["O", "4i", 0.221, 0, 0.3153], ["O", "4i", 0.3995, 0, 0.5679], ["O", "8j", 0.1489, 0.2918, 0.7412]], "relaxed_in": "r²SCAN", "starting_structure": "a calculated one from the Open Quantum Materials Database"}, "ground_state": {"method": "r²SCAN", "program": "dft", "energy_above_hull_meV_per_atom": 28, "magnetic_order": "none"}, "notes_on_the_results": {"notes": ["The zone's boundary is listed only where a wave doubles the cell. The softest mode there has 83% of its kinetic energy on Ba and 15% on O, and moves the atoms mostly along b.", "A mode at Γ or on the zone's boundary is too soft, beside the calculation's noise, to be sure of its frequency or that it's real, so the displacements are unsettled and may be far off, and the sums at 50 to 200 K are less sure than the rest."]}, "run_times": {"this_property": ["r²SCAN single point, 31 runs (16 atoms, 48 k-points): 11 to 23 s each on 4 vCPUs (AMD EPYC), summing to 9.3 min.", "r²SCAN single point, 94 runs (32 atoms, 24 k-points): 11 to 18 s each on 16 vCPUs (AMD EPYC), summing to 22 min.", "r²SCAN DFPT permittivity and Born charges with their ground state (16 atoms, 36 k-points, further k-points of its own for the field's response): 17 s on 16 vCPUs (AMD EPYC).", "phonopy, phonon spectrum and thermal properties from given force constants (16 atoms): 5 s on 4 vCPUs (AMD EPYC).", "phonopy, phonon density of states from given force constants (16 atoms): 3 s on 4 vCPUs (AMD EPYC).", "phonopy, phonon dispersion from given force constants (16 atoms): 2 s on 4 vCPUs (AMD EPYC).", "Together these used 6.5 vCPU-hours."]}}